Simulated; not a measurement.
{"formula": "Ta3Zn2N", "space_group": "P4_132", "property": "surface energy and work function", "of": {"face": "(1 1 0)", "termination": "2 Ta, with 2 Zn at 0.12 Å beneath it as cut"}, "method": {"name": "r²SCAN on a slab", "program": "dft", "known_error": "In our r²SCAN tests, work functions were 0.2 eV too low on average and up to 0.7 (37 faces of 16 crystals), and five elements' mean surface energies within 21% of measurement; compounds' are untested."}, "notes": ["The surface stress is rough: in our test on one face of a metal, it went from 0.8 to 1.9 N/m with the mesh and the thickness.", "The cut breaks 35.1 Ta–Zn (2.86 to 2.97 Å), 11.7 Ta–Ta (2.94 Å), 5.9 Ta–N (2.17 Å) and 5.9 Zn–Zn (2.57 Å) bonds per nm², for the two new faces together.", "The slab is bare and stoichiometric. A learned potential (PET-OMat) chose its cut and starting positions, from which r²SCAN relaxed it. A reconstruction may have been missed, and no other thickness was tried.", "The values leave out spin–orbit coupling."], "values": {"surface_energy_J_per_m2": 2.57, "work_function_eV": 4.1, "tensile_surface_stress_averaged_over_directions_N_per_m": 1.6, "outer_atoms_move_out_from_slab_middle_A": {"Ta": -0.17}}, "structure": {"cell": {"a": 6.949}, "sites": [["Ta", "12d", 0.125, 0.2068, 0.4568], ["Zn", "8c", 0.0713, 0.0713, 0.0713], ["N", "4a", 0.375, 0.375, 0.375]], "relaxed_in": "r²SCAN", "starting_structure": "a calculated one from the Alexandria database", "slab": {"atoms": 72, "thickness_A": 14.7, "surface_cell": {"a": 6.95, "b": 9.83, "gamma": 90.0}}}, "ground_state": {"method": "r²SCAN", "program": "dft", "energy_above_hull_meV_per_atom": 14, "magnetic_order": "none"}, "run_times": {"this_property": ["The learned potential PET-OMat, first guess at the structure, which DFT may not use (24 atoms): 6 s on 4 vCPUs (AMD EPYC).", "The learned potential PET-OMat, screening and relaxations of candidate slabs, 4 runs: from 37 s (at most 112 atoms, 1 face) to 80 s (at most 112 atoms, 5 faces) on 16 vCPUs, summing to 4.1 min.", "r²SCAN relaxation in a fixed cell (72 atoms, 24 k-points, cell with vacuum, 5 steps): 6 s on one H100 GPU.", "r²SCAN single point, 3 runs: from 3.0 min (72 atoms, 48 k-points, cell with vacuum) to 8.0 min (24 atoms, 612 k-points) on 4 vCPUs (AMD EPYC), summing to 16 min.", "r²SCAN relaxation in a fixed cell, 5 runs (cell with vacuum): from 43 s (72 atoms, 16 k-points, 6 steps) to 5.9 min (96 atoms, 18 k-points, 7 steps) on 16 vCPUs (AMD EPYC), summing to 13 min.", "r²SCAN single point, 8 runs: from 27 s (24 atoms, 640 k-points) to 4.8 min (96 atoms, 36 k-points, cell with vacuum) on 16 vCPUs (AMD EPYC), summing to 15 min.", "Together these used 9.6 vCPU-hours and 6 s of an H100.", "These runs were for 6 cuts of its faces together."]}}